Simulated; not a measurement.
{"formula": "Ir3Bi2S2", "space_group": "C2/m", "property": "Mössbauer parameters", "of": {"nucleus": "193Ir"}, "method": {"name": "r²SCAN", "program": "dft", "known_error": "These runs use's own PAW data, which differ from the ground state's."}, "notes": ["Spin–orbit coupling is left out, which can move the gradients at and beside Ir and Bi. In our tests it moved some heavy elements' by next to nothing, and Bi's in Bi₂Se₃ by over half.", "Where the asymmetry is near 1, the signs and Vzz's axis say little."], "caution": "Some of these results are doubtful; see the notes after them.", "structure": {"cell": {"a": 11.371, "b": 8.464, "c": 8.171, "beta": 131.71}, "sites": [["Ir", "4e", 0.25, 0.25, 0], ["Ir", "4g", 0, 0.2469, 0], ["Ir", "4i", 0.2222, 0, 0.2019], ["Bi", "4i", 0.0051, 0, 0.7482], ["Bi", "4i", 0.5085, 0, 0.7678], ["S", "8j", 0.23, 0.2377, 0.6985]], "relaxed_in": "r²SCAN", "starting_structure": "a guess, made by putting other elements into another crystal's structure, and relaxing or resizing it with learned potentials"}, "values": {"sites": {"Ir1": {"isomer_shift_mm_per_s": -1.04, "quadrupole_splitting_mm_per_s": -2.26, "Vzz_1e21_V_per_m2": -14.0, "asymmetry": 0.52, "Vzz_axis": "at 19° to its shortest bond (to S)"}, "Ir2": {"isomer_shift_mm_per_s": -0.96, "quadrupole_splitting_mm_per_s": -1.3, "Vzz_1e21_V_per_m2": -7.66, "asymmetry": 0.81, "Vzz_axis": "at 60° to its shortest bond (to S)"}, "Ir3": {"isomer_shift_mm_per_s": -0.66, "quadrupole_splitting_mm_per_s": -0.63, "Vzz_1e21_V_per_m2": -3.59, "asymmetry": 0.96, "Vzz_axis": "along c"}}, "mean_isomer_shift_mm_per_s": -0.88}, "ground_state": {"method": "r²SCAN", "program": "dft", "energy_above_hull_meV_per_atom": 126, "magnetic_order": "none"}, "notes_on_the_results": {"notes": ["The parameters are for atoms at rest. Velocities are for the γ ray of 73 keV. The splitting has the sign of eQVzz, for the ground level's tabulated quadrupole moment Q of +751 mb (Stone, IAEA, INDC(NDS)-0833, 2021). A site's number counts its element's sites in the structure's order.", "At Ir3, a coarser mesh of k-points changes the quadrupole splitting by 0.04 mm/s.", "By Löwdin's projections in the DFT code, Ir1's d orbitals hold 8.08 electrons, and dxy + dx²−y² − (dxz + dyz)/2 − dz² is +0.17, with z along the axis of Vzz; Ir2's d orbitals hold 8.06 electrons, and dxy + dx²−y² − (dxz + dyz)/2 − dz² is −0.19, with z along the axis of Vzz; Ir3's d orbitals hold 8.02 electrons, and dxy + dx²−y² − (dxz + dyz)/2 − dz² is −0.24, with z along the axis of Vzz. These counts move charge from anions to cations, so they compare only between sites with like neighbours, and to about 0.03 electron. A positive imbalance makes Vzz more positive, but uneven p orbitals, which aren't counted, often outweigh it.", "The isomer shift is against Ir metal, from the density at the nucleus by a straight line that is fitted to the measured shifts of 7 sites. So few sites make the known error itself unsure, and five of them are complex ions, which we calculated in salts of our own choice."]}, "run_times": {"this_property": ["r²SCAN single point with electric field gradients (14 atoms, 648 k-points): 33 s on 16 vCPUs (Intel Xeon).", "r²SCAN single point with electric field gradients on a coarser k-mesh as a check (14 atoms, 288 k-points): 55 s on 4 vCPUs (Intel Xeon).", "r²SCAN single point (14 atoms, 294 k-points): 22 s on 16 vCPUs (Intel Xeon).", "Together these used 18 vCPU-minutes."]}}